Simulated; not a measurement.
{"formula": "Ru2Pt", "space_group": "I4/mmm", "property": "Bader charges", "method": {"name": "r²SCAN, with Bader's analysis of the density", "program": "our DFT code", "known_error": "In our tests on over 100 crystals, our DFT code's and VASP's mean charges of an element differed by 0.01 e in the median, and by about 0.3 e at most, in perchlorates, where our DFT code's match a calculation with all the electrons."}, "notes": ["A Bader charge is not an oxidation state: in a salt it's usually smaller, and in an alloy it also counts how the atoms share the space.", "Our own script averages the atoms' charges, and gives any maximum of the density on a bond between two like atoms of a non-metal or metalloid to those atoms.", "Electrons between the atoms, as in an electride, count as an atom's unless the density has a maximum there.", "The values leave out spin–orbit coupling."], "structure": {"cell": {"a": 2.703, "c": 11.586}, "sites": [["Ru", "4e", 0, 0, 0.3248], ["Pt", "2a", 0, 0, 0]], "relaxed_in": "r²SCAN", "starting_structure": "a calculated one from the Alexandria database"}, "values": {"mean_charges_e": {"Ru": 0.19, "Pt": -0.38}, "mean_basin_volumes_Å3": {"Ru": 13.2, "Pt": 16.0}}, "ground_state": {"method": "r²SCAN", "program": "our DFT code", "energy_above_hull_meV_per_atom": 9, "magnetic_order": "none"}, "run_times": {"this_property": ["Our DFT code, r²SCAN single point with Bader charges (3 atoms, 4,608 k-points): 10 s on 4 vCPUs (AMD EPYC)."]}}